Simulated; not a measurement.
{"formula": "Y5ScP6", "space_group": "C2/m", "property": "relaxed structure and formation energy", "method": {"name": "r²SCAN", "program": "dft", "known_error": "On compounds other than oxides and halides in our tests, it missed measured formation enthalpies by 0.06 eV per atom and volumes by 1.6% on average. Its competing phases and elements may have used any of our builds. Put on one zero, their energies agreed within 0.13 meV per atom in nine of ten, but about one magnetic run in fifty ended in another state."}, "notes": ["A learned potential took the relaxation's first steps, and DFT finished it. No distortion of lower symmetry was looked for, except any that an order of spins or orbitals brings, so the crystal may be unstable against one.", "The hull is built from a list of measured and predicted phases of these elements, in the same method. Most of those were relaxed by a learned potential and then loosely by DFT, which in a few left the potential's cell as it was.", "In our tests the cohesive energies of 22 transition metals missed by 0.4 eV per atom on average, and a compound carries its elements' errors in proportion.", "The states at the Fermi level are averaged over about 0.1 eV.", "A label such as Y1 counts that element's sites, in the structure's order.", "Our list of phases has no other structure of this formula, so none was compared."], "values": {"formation_energy_eV_per_atom": -1.825, "energy_above_hull_meV_per_atom": 17, "cohesive_energy_eV_per_atom": 5.57, "band_gap_eV": 0.0, "states_at_fermi_level_per_eV_per_atom": 0.08, "unenhanced_sommerfeld_coefficient_mJ_per_K2_per_mol_of_atoms": 0.19, "density_g_per_cm3": 4.2, "volume_Å3_per_atom": 22.27, "magnetic_order": "none", "dimensions_of_bonding": 3, "is_polar": false, "nearest_neighbours_Å": {"Sc–P": 2.75, "Y–P": 2.81}, "neighbours": {"Y1": "6 P (4 at 2.81 and 2 at 2.88 Å) [YP₆ octahedron]", "Y2": "6 P (2 at 2.81, 2 at 2.82 and 2 at 2.87 Å) [YP₆ octahedron]", "Y3": "6 P at 2.82 Å [YP₆ octahedron]", "Sc": "6 P at 2.75 Å [ScP₆ octahedron]", "P1": "1 Sc at 2.75 Å and 5 Y (4 at 2.82 and 1 at 2.88 Å)", "P2": "1 Sc at 2.75 Å and 5 Y (2 at 2.81, 2 at 2.82 and 1 at 2.87 Å)"}, "shortest_distances_of_other_pairs_Å": {"Y–Y": 3.97, "Y–Sc": 3.98}, "lowest_mixture_of_other_formulas": [{"formula": "YP", "space_group": "Fm-3m", "share_of_atoms": 0.833, "formation_energy_eV_per_atom": -1.872, "structure_is_from": "the Materials Project"}, {"formula": "ScP", "space_group": "Fm-3m", "share_of_atoms": 0.167, "formation_energy_eV_per_atom": -1.693, "structure_is_from": "the Materials Project"}], "energy_above_that_mixture_meV_per_atom": 17}, "structure": {"cell": {"a": 6.891, "b": 11.938, "c": 6.892, "beta": 109.49}, "sites": [["Y", "2a", 0, 0, 0], ["Y", "4g", 0, 0.3322, 0], ["Y", "4h", 0, 0.1663, 0.5], ["Sc", "2d", 0, 0.5, 0.5], ["P", "4i", 0.2565, 0, 0.7455], ["P", "8j", 0.2444, 0.3372, 0.7449]], "relaxed_in": "r²SCAN", "before_relaxation": {"source": "a calculated one from the Alexandria database", "space_group": "C2/m", "cell": {"a": 6.887, "b": 11.923, "c": 6.885, "beta": 109.51}, "sites": [["Y", "2a", 0, 0, 0], ["Y", "4g", 0, 0.3319, 0], ["Y", "4h", 0, 0.1662, 0.5], ["Sc", "2d", 0, 0.5, 0.5], ["P", "4i", 0.2566, 0, 0.7456], ["P", "8j", 0.2441, 0.3373, 0.7446]]}}, "notes_on_the_results": {"notes": ["Through their 6 P, Y1 and Y2 each share edges with 10 Y and 2 Sc, and corners with 4 Y (Y–P–Y 177°) and 2 Sc. Through its 6 P, Y3 shares edges with 9 Y and 3 Sc, and corners with 6 Y (Y–P–Y 177°). Through its 6 P, Sc shares edges with 12 Y, and corners with 6 Y.", "The formation energy is relative to hcp Y (ferromagnetic in r²SCAN, unlike the real metal; the moments lower that metal by about 40 meV per Y atom), hcp Sc (ferromagnetic in r²SCAN, unlike the real metal; the moments lower that metal by about 40 meV per Sc atom) and black P (measured enthalpies usually start from red P or else from white P, which lies higher).", "No lower state came from starting with parallel spins.", "It has no gap, as the valence and conduction bands overlap, by at least 0.61 eV."]}, "run_times": {"relaxation_and_ground_state": ["The learned potential PET-MAD, first guess at the structure, which DFT may not use (12 atoms): 16 s on 4 vCPUs (AMD EPYC).", "r²SCAN single point, 2 runs (12 atoms): 13 s (5×5×5 k-mesh, light settings) and 14 s (36 k-points, spin-polarised) on 4 vCPUs (AMD EPYC).", "r²SCAN single point, 3 runs (12 atoms): from 7 s (5×5×5 k-mesh, spin-polarised, light settings) to 13 s (7×7×7 k-mesh) on 16 vCPUs (AMD EPYC), summing to 28 s.", "r²SCAN relaxation (12 atoms, 160 k-points, 4 steps): 14 s on 16 vCPUs (AMD EPYC).", "r²SCAN single point with band energies, 2 runs (12 atoms, 192 k-points): 8 s (bands at 18 k-points) and 15 s (bands at 272 k-points) on 16 vCPUs (AMD EPYC).", "Together these used 20 vCPU-minutes."]}}